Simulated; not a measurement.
{"title": "Ligand exchange on a hydrogen-ended face, on Ge(111), with one H on each top Ge atom: SiMe₃(NMe₂) binds at Ge–H and loses NMe₂ as HNMe₂", "sort": "ligand exchange on a hydrogen-ended face", "process": "Steps of this sort occur in an inhibitor's adsorption for area-selective deposition. These molecules and this surface are one of many combinations that were calculated for comparison, and need not be a working process.", "equation": "Ge–H* + SiMe₃(NMe₂) → Ge–SiMe₃* + HNMe₂", "notation": "A star marks what is bound to the surface. Me is methyl and NMe₂ is dimethylamido.", "surface": "Ge(111), with one H on each top Ge atom", "molecules": ["SiMe₃(NMe₂), (dimethylamino)trimethylsilane (DMATMS)", "HNMe₂, dimethylamine"], "series": [{"series": "on several surfaces: SiMe₃(NMe₂) binds at X–H and loses NMe₂ as HNMe₂", "what_changes": "the surface", "here": "Ge(111), with one H on each top Ge atom"}], "method": {"slab": "The slab was cut from the bulk crystal, with 3 bilayers and an H-capped back. The lowest bilayer and its H are held. The cell has r²SCAN+rVV10's own lattice constants. For this record DFT relaxed all but the 27 held atoms of the slab's 72 (Ge₅₄H₁₈), in a periodic cell of 12.00 by 12.00 Å at 120° (1.25 nm²) that is 27.5 Å high.", "dft": "Plane-wave PAW DFT in our DFT code, with a cutoff of 510 eV (around which the plane waves fade out), a 2×2 mesh of k-points shifted from Γ by 0.5 and 0.5 of a step, Gaussian smearing of 0.01 eV and a dipole correction. Each gas is one molecule in a box, at the same cutoff. Structures were converged on r²SCAN+rVV10's own forces, to 0.03 eV/Å unless a doubt says otherwise, by our optimiser, in which a learned potential only chooses the next point. Each energy is then a single point with a search for lower electronic states, magnetic ones included. The values in HSE06-D3(BJ), rev-vdW-DF2, RPBE and ωB97M-V are such single points on r²SCAN+rVV10's structures, and not those methods' own minima or saddles. RPBE has no dispersion term, so can put a state that dispersion binds, as it does a large adsorbed molecule, far too high.", "search": "Paths were searched with the potential PET-MAD (PET-MAD-S 1.6, learned from r²SCAN without spin), with D3(BJ) added. From 1 choice of reacting atoms it relaxed 197 poses with the bonds half made, tried to climb from 10 of them to saddles, and drove the bonds from 52 other starts, and found 1 path. A second learned potential made 74 further searches for saddles and relaxed 200 poses of the adsorbed gas. One of the lowest paths was then tried in DFT. Each saddle has a negative curvature in DFT, and was followed down on both sides. A lower path, or another reaction altogether, may exist. Any barrier between the gas and the path's start wasn't searched for in DFT.", "zero_point_terms": "They are harmonic, from the vibrations of 12 atoms at and around the reacting bonds, with all the others held. Each is for r²SCAN+rVV10's own states, and needn't suit a method whose value is between others. None is given for a value whose free molecule isn't wholly among those atoms. ", "warnings": "The optimiser's points go through the program's interface for dynamics, which can warn of a trajectory's energy whenever the search jumps to an unrelated structure. A real change of electronic state at a given structure shows against its single point, and is then listed as a doubt."}, "known_errors": ["This sort of step hasn't been checked against measurements. Where 17 of our saddles' energies from the gas were set against experiments, mostly for small molecules on silicon and metals, r²SCAN+rVV10 was off by 0.38 eV on average (70% of their mean size), and too low in 16. On the same structures the error was 0.30 eV (55%) in rev-vdW-DF2, 0.28 eV (51%) in RPBE.", "In 97 random steps of this kind, searched with one potential, a second search with twice the tries found a path more than 0.1 eV lower, or one with no barrier, in 16, where barriers averaged 0.9 eV. Three slower ones hadn't ended, and neither search can find a mechanism that wasn't among its routes.", "On our structures, mostly of non-metals, VASP's single points repeated 133 of r²SCAN+rVV10's barriers to 0.008 eV on average (1% of their mean size), and 159 reaction energies to 0.012 eV (1%). A finer k-mesh moved such values by under 0.01 eV on average (under 1%), and by 0.17 eV at most.", "Energies are electronic ones, extrapolated to no smearing, with no zero-point, thermal or entropy terms and no spin–orbit coupling. They hold for this slab and coverage, and the slab's size wasn't varied for this case."], "reacting_bonds": {"site_and_mechanism": "at a GeH bonded to three Ge, with that group's own hydrogen", "bonds_to_form": ["H67–N87", "Si73–Ge49"], "bonds_to_break": ["Ge49–H67"], "bonds_free_to_break_or_stay": ["Si73–N87"]}, "outcome": "Two saddles were found on the path.", "values": [{"quantity": "barrier", "definition": "The energy of saddle 2 less that of the path's start. It's the path's largest rise from a minimum to a later saddle.", "eV": {"r²SCAN+rVV10": 1.07, "HSE06-D3(BJ)": 1.02, "rev-vdW-DF2": 0.99, "RPBE": 1.48, "ωB97M-V": 1.17}, "agreement": "The slab's 4 methods with dispersion span 0.18 eV, or 17% of r²SCAN+rVV10's value.", "zero_point_term_to_add_eV": {"r²SCAN+rVV10": 0.12}}, {"quantity": "saddle's energy from the gas", "definition": "The energy of saddle 2 less that of the reactants apart. It's negative where the saddle lies below the gas's level.", "eV": {"r²SCAN+rVV10": 0.66, "HSE06-D3(BJ)": 0.48, "rev-vdW-DF2": 0.59, "RPBE": 1.76, "ωB97M-V": 0.7}, "agreement": "The slab's 4 methods with dispersion agree on the sign, and span 0.22 eV, or 33% of r²SCAN+rVV10's value. RPBE, without dispersion, has the same sign as r²SCAN+rVV10."}, {"quantity": "reverse barrier", "definition": "The energy of saddle 2 less that of the path's end. It's the largest such rise on the way back from the path's end.", "eV": {"r²SCAN+rVV10": 1.02, "HSE06-D3(BJ)": 1.15, "rev-vdW-DF2": 0.97, "RPBE": 1.32, "ωB97M-V": 1.12}, "agreement": "The slab's 4 methods with dispersion span 0.18 eV, or 18% of r²SCAN+rVV10's value.", "zero_point_term_to_add_eV": {"r²SCAN+rVV10": 0.0}}, {"quantity": "largest rise", "definition": "Each method's own largest rise from one state to a later one, between the reactants and the products, among the states that it calculated. In r²SCAN+rVV10 it's from the path's start to saddle 2.", "eV": {"r²SCAN+rVV10": 1.07, "HSE06-D3(BJ)": 1.02, "rev-vdW-DF2": 0.99, "RPBE": 1.76, "ωB97M-V": 1.17}, "agreement": "The slab's 4 methods with dispersion span 0.18 eV, or 17% of r²SCAN+rVV10's value.", "zero_point_term_to_add_eV": {"r²SCAN+rVV10": 0.12}}, {"quantity": "adsorption energy", "definition": "The energy of the path's start less that of the reactants apart. It's negative where the gas binds, before it reacts. Only places near the reacting sites were searched.", "eV": {"r²SCAN+rVV10": -0.4, "HSE06-D3(BJ)": -0.54, "rev-vdW-DF2": -0.4, "RPBE": 0.29, "ωB97M-V": -0.47}, "agreement": "The slab's 4 methods with dispersion agree on the sign, and span 0.14 eV, or 35% of r²SCAN+rVV10's value. RPBE, without dispersion, has the opposite sign to r²SCAN+rVV10."}, {"quantity": "reaction energy", "definition": "The energy of the products apart less that of the reactants apart. It's negative where the step releases energy. The surface after was relaxed from this path's end, and may not be in its lowest form.", "eV": {"r²SCAN+rVV10": -0.03, "HSE06-D3(BJ)": -0.29, "rev-vdW-DF2": -0.07, "RPBE": 0.26, "ωB97M-V": -0.05}, "agreement": "The slab's 4 methods with dispersion agree on the sign, and span 0.26 eV."}, {"quantity": "reaction energy before anything leaves", "definition": "The energy of the path's end less that of the reactants apart.", "eV": {"r²SCAN+rVV10": -0.36, "HSE06-D3(BJ)": -0.67, "rev-vdW-DF2": -0.38, "RPBE": 0.44, "ωB97M-V": -0.42}, "agreement": "The slab's 4 methods with dispersion agree on the sign, and span 0.31 eV, or 86% of r²SCAN+rVV10's value. RPBE, without dispersion, has the opposite sign to r²SCAN+rVV10."}, {"quantity": "desorption energy of what leaves", "definition": "The energy of the products apart less that of the path's end. It includes the surface's relaxation afterwards, and no barrier to it was searched for.", "eV": {"r²SCAN+rVV10": 0.33, "HSE06-D3(BJ)": 0.38, "rev-vdW-DF2": 0.32, "RPBE": -0.19, "ωB97M-V": 0.37}, "agreement": "The slab's 4 methods with dispersion agree on the sign, and span 0.06 eV, or 18% of r²SCAN+rVV10's value. RPBE, without dispersion, has the opposite sign to r²SCAN+rVV10."}], "notes": ["A separate search over sites and conformers found no product of this equation alone that lies more than 0.05 eV below this path's.", "No rate is given, since the barrier or the vibrations that were calculated don't support one."], "states": {"about": "All of these are r²SCAN+rVV10's, unless a key names another method. An atom's number is its place in the cell, and a bonded neighbour is any atom within about 1.3 times the sum of the covalent radii, which at a saddle can be a mere contact. Energies count from the surface before the step, with any arriving gas far away. An imaginary wavenumber is from DFT's curvature along a direction that the optimiser's model gave, so its size is a lower limit. Stiff vibrations are the harmonic ones above 1300 cm⁻¹, of the atoms around the reacting bonds alone. Bader's charges are left out where their basins were doubtful, and on a slab with covalent bonds between like atoms, where their signs can mislead. Löwdin's are on another scale, and are too positive by the electrons that their orbitals miss, as their mean shows. A slab's gap and edges are those of the whole thin slab at its k-points, surface states and underside included, so they aren't the material's own. Those points omit Γ, so they can overstate even the slab's gap, and serve only to compare states. Where a molecule has no bound empty level, its LUMO is a state of its box. The dipole is the whole cell's, and is positive where its positive end is on top.", "in_order": [{"state": "the surface before the step", "is": "a minimum", "lengths_Å": {"Ge49–H67": 1.54}, "stiff_vibrations_per_cm": [2040], "bonded_neighbours_Å": {"Ge49": "H67 1.54, Ge43 2.44, Ge42 2.44, Ge40 2.44", "H67": "Ge49 1.54"}, "loewdin_charges_e": {"Ge49": 0.1, "H67": -0.02, "mean of all atoms": 0.03}, "gap_eV": {"r²SCAN+rVV10": 1.48, "HSE06-D3(BJ)": 1.82}, "band_edges_from_the_vacuum_eV": {"r²SCAN+rVV10": {"highest_filled": -4.68, "lowest_empty": -3.2}, "HSE06-D3(BJ)": {"highest_filled": -4.85, "lowest_empty": -3.02}}, "dipole_e_Å": 0.01}, {"state": "the arriving gas", "is": "a molecule of SiC₅H₁₅N", "lengths_Å": {"Si73–N87": 1.73}, "bonded_neighbours_Å": {"Si73": "N87 1.73, C78 1.87, C74 1.87, C82 1.88", "N87": "C88 1.45, C86 1.45, Si73 1.73"}, "loewdin_charges_e": {"Si73": 1.33, "N87": -0.48, "mean of all atoms": 0.03}, "homo_lumo_gap_eV": {"r²SCAN+rVV10": 4.76, "HSE06-D3(BJ)": 5.12}}, {"state": "the path's start", "is": "a minimum", "energy_eV": -0.4, "lengths_Å": {"H67–N87": 2.28, "Si73–Ge49": 4.67, "Ge49–H67": 1.55, "Si73–N87": 1.74}, "stiff_vibrations_per_cm": [1985], "bonded_neighbours_Å": {"Ge49": "H67 1.55, Ge43 2.44, Ge42 2.44, Ge40 2.44", "H67": "Ge49 1.55", "Si73": "N87 1.74, C78 1.87, C82 1.87, C74 1.87", "N87": "C88 1.45, C86 1.45, Si73 1.74"}, "loewdin_charges_e": {"Ge49": 0.07, "H67": -0.01, "Si73": 1.32, "N87": -0.46, "mean of all atoms": 0.03}, "gap_eV": {"r²SCAN+rVV10": 1.47, "HSE06-D3(BJ)": 1.82}, "dipole_e_Å": 0.18}, {"state": "saddle 1", "is": "a saddle", "energy_eV": -0.15, "lengths_Å": {"H67–N87": 1.36, "Si73–Ge49": 4.28, "Ge49–H67": 1.82, "Si73–N87": 1.8}, "angles_deg": {"Ge49–H67–N87": 168, "Si73–N87–H67": 110, "H67–Ge49–Si73": 17, "N87–Si73–Ge49": 41}, "imaginary_wavenumber_per_cm": 791, "bonded_neighbours_Å": {"Ge49": "H67 1.82, Ge43 2.45, Ge40 2.46, Ge42 2.46", "H67": "Ge49 1.82", "Si73": "N87 1.80, C82 1.85, C78 1.85, C74 1.87", "N87": "C88 1.47, C86 1.47, Si73 1.80"}, "loewdin_charges_e": {"Ge49": -0.14, "H67": 0.13, "Si73": 1.31, "N87": -0.36, "mean of all atoms": 0.03}, "gap_eV": {"r²SCAN+rVV10": 1.46, "HSE06-D3(BJ)": 1.8}, "dipole_e_Å": 0.96}, {"state": "intermediate 1", "is": "a minimum", "energy_eV": -0.2, "lengths_Å": {"H67–N87": 1.12, "Si73–Ge49": 4.27, "Ge49–H67": 2.09, "Si73–N87": 1.84}}, {"state": "saddle 2", "is": "a saddle", "energy_eV": 0.66, "lengths_Å": {"H67–N87": 1.02, "Si73–Ge49": 2.63, "Ge49–H67": 2.79, "Si73–N87": 2.3}, "angles_deg": {"Ge49–H67–N87": 110, "Si73–N87–H67": 103, "H67–Ge49–Si73": 60, "N87–Si73–Ge49": 83}, "imaginary_wavenumber_per_cm": 56, "stiff_vibrations_per_cm": [1451, 3415], "bonded_neighbours_Å": {"Ge49": "Ge40 2.47, Ge42 2.49, Ge43 2.51, Si73 2.63", "H67": "N87 1.02", "Si73": "C78 1.88, C74 1.90, C82 1.91, N87 2.30, Ge49 2.63", "N87": "H67 1.02, C86 1.47, C88 1.47, Si73 2.30"}, "loewdin_charges_e": {"Ge49": -0.08, "H67": 0.3, "Si73": 1.03, "N87": -0.3, "mean of all atoms": 0.03}, "gap_eV": {"r²SCAN+rVV10": 1.46, "HSE06-D3(BJ)": 1.8}, "dipole_e_Å": 0.51}, {"state": "the path's end", "is": "a minimum", "energy_eV": -0.36, "lengths_Å": {"H67–N87": 1.02, "Si73–Ge49": 2.42, "Ge49–H67": 5.24, "Si73–N87": 4.86}, "stiff_vibrations_per_cm": [1467, 3473], "bonded_neighbours_Å": {"Ge49": "Si73 2.42, Ge42 2.45, Ge43 2.45, Ge40 2.45", "H67": "N87 1.02", "Si73": "C74 1.87, C78 1.87, C82 1.87, Ge49 2.42", "N87": "H67 1.02, C86 1.45, C88 1.45"}, "loewdin_charges_e": {"Ge49": -0.05, "H67": 0.28, "Si73": 1.01, "N87": -0.39, "mean of all atoms": 0.03}, "gap_eV": {"r²SCAN+rVV10": 1.47, "HSE06-D3(BJ)": 1.81}, "dipole_e_Å": 0.24}, {"state": "the surface after the step", "is": "a minimum", "lengths_Å": {"Si73–Ge49": 2.42}, "bonded_neighbours_Å": {"Ge49": "Si73 2.42, Ge42 2.45, Ge43 2.45, Ge40 2.45", "Si73": "C78 1.87, C74 1.87, C82 1.87, Ge49 2.42"}, "loewdin_charges_e": {"Ge49": -0.06, "Si73": 1.0, "mean of all atoms": 0.03}, "gap_eV": {"r²SCAN+rVV10": 1.47, "HSE06-D3(BJ)": 1.82}, "band_edges_from_the_vacuum_eV": {"r²SCAN+rVV10": {"highest_filled": -4.32, "lowest_empty": -2.84}, "HSE06-D3(BJ)": {"highest_filled": -4.5, "lowest_empty": -2.68}}, "dipole_e_Å": 0.27}, {"state": "the leaving gas", "is": "a molecule of C₂H₇N", "lengths_Å": {"H67–N87": 1.01}, "stiff_vibrations_per_cm": [1477, 3514], "bonded_neighbours_Å": {"H67": "N87 1.01", "N87": "H67 1.01, C86 1.45, C88 1.45"}, "loewdin_charges_e": {"H67": 0.31, "N87": -0.41, "mean of all atoms": 0.04}, "homo_lumo_gap_eV": {"r²SCAN+rVV10": 5.15, "HSE06-D3(BJ)": 5.61}}]}, "structures": {"about": "Positions in Å of the reacting groups and the atoms that hold them, with the vacuum along +z. The slab is periodic in its plane, so two bonded atoms may be printed a cell apart. The minima and saddles are r²SCAN+rVV10's.", "the path's start": "Ge40 -5.99 8.08 14.06; Ge42 -3.99 4.63 14.06; Ge43 -2.00 8.07 14.05; Ge49 -3.99 6.93 14.86; H67 -3.96 6.97 16.40; Si73 -3.43 7.90 19.39; C74 -3.51 7.81 21.26; H75 -3.02 6.90 21.63; H76 -3.02 8.66 21.73; H77 -4.55 7.78 21.61; C78 -1.64 7.95 18.85; H79 -1.18 8.87 19.20; H80 -1.57 7.93 17.76; H81 -1.05 7.12 19.24; C82 -4.28 9.46 18.81; H83 -3.74 10.34 19.17; H84 -5.31 9.55 19.17; H85 -4.30 9.51 17.72; C86 -3.55 5.25 18.53; N87 -4.20 6.54 18.63; C88 -5.63 6.44 18.52; H89 -2.47 5.36 18.55; H90 -3.82 4.77 17.58; H91 -3.85 4.57 19.34; H92 -6.10 7.42 18.53; H93 -6.08 5.83 19.32; H94 -5.91 5.96 17.56", "saddle 1": "Ge40 -5.94 8.05 14.07; Ge42 -3.99 4.69 14.08; Ge43 -2.04 8.05 14.07; Ge49 -3.99 6.94 15.07; H67 -3.98 6.93 16.89; Si73 -3.38 8.00 19.18; C74 -3.62 7.63 20.99; H75 -3.15 6.69 21.28; H76 -3.17 8.42 21.60; H77 -4.68 7.58 21.26; C78 -1.58 8.04 18.72; H79 -1.12 8.94 19.14; H80 -1.46 8.09 17.64; H81 -1.02 7.18 19.09; C82 -4.23 9.57 18.68; H83 -3.70 10.42 19.12; H84 -5.27 9.63 19.00; H85 -4.20 9.70 17.59; C86 -3.48 5.36 18.32; N87 -4.13 6.67 18.22; C88 -5.59 6.54 18.32; H89 -2.41 5.46 18.16; H90 -3.88 4.71 17.53; H91 -3.66 4.89 19.29; H92 -6.06 7.52 18.20; H93 -5.88 6.11 19.28; H94 -5.94 5.90 17.51", "saddle 2": "Ge40 -5.95 8.07 14.12; Ge42 -4.00 4.69 14.09; Ge43 -2.07 8.04 14.18; Ge49 -4.06 6.91 15.21; H67 -4.57 4.72 16.86; Si73 -3.88 7.18 17.82; C74 -4.79 7.32 19.48; H75 -4.76 6.43 20.12; H76 -4.29 8.13 20.01; H77 -5.84 7.62 19.37; C78 -2.12 6.59 18.12; H79 -1.43 7.42 17.97; H80 -1.81 5.78 17.47; H81 -2.01 6.25 19.16; C82 -3.87 9.07 17.55; H83 -3.11 9.52 18.20; H84 -4.83 9.49 17.84; H85 -3.67 9.41 16.53; C86 -4.03 4.07 18.70; N87 -4.71 5.03 17.82; C88 -6.16 5.04 18.08; H89 -2.98 4.01 18.43; H90 -4.48 3.08 18.62; H91 -4.11 4.41 19.73; H92 -6.65 5.72 17.39; H93 -6.34 5.37 19.10; H94 -6.59 4.04 17.96", "the path's end": "Ge40 -5.96 8.08 14.09; Ge42 -4.00 4.65 14.08; Ge43 -2.02 8.06 14.09; Ge49 -4.00 6.92 14.99; H67 -3.84 2.13 17.11; Si73 -4.01 6.92 17.41; C74 -5.07 5.53 18.06; H75 -4.61 4.55 17.89; H76 -5.18 5.65 19.14; H77 -6.07 5.53 17.63; C78 -2.27 6.73 18.05; H79 -1.63 7.57 17.76; H80 -1.80 5.81 17.70; H81 -2.29 6.69 19.14; C82 -4.70 8.55 18.02; H83 -4.63 8.58 19.11; H84 -5.76 8.67 17.76; H85 -4.16 9.41 17.62; C86 -2.57 1.35 18.48; N87 -3.75 2.12 18.12; C88 -4.96 1.57 18.70; H89 -1.69 1.74 17.97; H90 -2.66 0.27 18.23; H91 -2.41 1.43 19.56; H92 -5.83 2.14 18.36; H93 -4.91 1.67 19.79; H94 -5.13 0.51 18.46"}, "run_times": ["search for the step's paths with the learned potential PET-MAD and D3(BJ) (94 atoms): 2,917 s on 16 vCPUs (AMD EPYC).", "first guesses at the step's saddles with the learned potential PET-MAD and D3(BJ) (94 atoms): 221 s on 16 vCPUs (Intel Xeon).", "searches for saddles and their ends with a learned potential, and not DFT, 2 runs (94 atoms): 9 to 135 s each on one shared H100.", "relaxations with a learned potential, and not DFT, 2 runs (84 to 94 atoms): 20 to 30 s each on one shared H100.", "checks of the proposed structures with the learned potential PET-MAD and D3(BJ), 2 runs (94 atoms): 34 to 65 s each on 8 vCPUs (AMD EPYC).", "r²SCAN+rVV10 relaxation in our DFT code, with the learned potential PET-MAD choosing the steps, 8 runs (72 to 94 atoms): 35 to 138 s each on 16 vCPUs (AMD EPYC).", "r²SCAN+rVV10 single point in our DFT code, with a search for lower electronic states, 13 runs (72 to 94 atoms): 84 to 185 s each on 16 vCPUs (AMD EPYC).", "r²SCAN+rVV10 relaxation of a molecule in our DFT code, with the learned potential PET-MAD choosing the steps, 3 runs (10 to 22 atoms): 27 to 36 s each on 8 vCPUs (AMD EPYC).", "r²SCAN+rVV10 single point of a molecule in our DFT code, with a search for lower electronic states, 3 runs (10 to 22 atoms): 24 to 35 s each on 8 vCPUs (AMD EPYC).", "r²SCAN+rVV10 search for saddles and their ends in our DFT code, with the learned potential PET-MAD choosing the steps (94 atoms): 919 s on 16 vCPUs (AMD EPYC).", "search for the lowest product with the learned potential PET-MAD and D3(BJ) (94 atoms): 297 s on 16 vCPUs (AMD EPYC).", "rev-vdW-DF2 single point of a molecule in our DFT code, with a search for lower electronic states, 2 runs (10 to 22 atoms): 19 to 20 s each on 8 vCPUs (AMD EPYC).", "RPBE single point of a molecule in our DFT code, with a search for lower electronic states, 2 runs (10 to 22 atoms): 8 to 12 s each on 8 vCPUs (AMD EPYC).", "HSE06-D3(BJ) single point of a molecule in our DFT code, with a search for lower electronic states (22 atoms): 12 s on one H200.", "ωB97M-V single point of a molecule in our DFT code, with a search for lower electronic states (22 atoms): 13 s on one H200.", "HSE06-D3(BJ) single point of a molecule in our DFT code, with a search for lower electronic states (10 atoms): 18 s on 8 vCPUs (AMD EPYC).", "ωB97M-V single point of a molecule in our DFT code, with a search for lower electronic states (10 atoms): 62 s on 8 vCPUs (AMD EPYC).", "rev-vdW-DF2 single point in our DFT code, with a search for lower electronic states (72 atoms): 56 s on 16 vCPUs (AMD EPYC).", "RPBE single point in our DFT code, with a search for lower electronic states (72 atoms): 53 s on 16 vCPUs (AMD EPYC).", "HSE06-D3(BJ) single point in our DFT code, with a search for lower electronic states (72 atoms): 20 s on one H200.", "ωB97M-V single point in our DFT code, with a search for lower electronic states (72 atoms): 49 s on one H200.", "rev-vdW-DF2 single points on 5 structures in our DFT code, with a search for lower electronic states (94 atoms): 415 s on 16 vCPUs (AMD EPYC).", "RPBE single points on 5 structures in our DFT code, with a search for lower electronic states (94 atoms): 306 s on 16 vCPUs (AMD EPYC).", "HSE06-D3(BJ) single points on 5 structures in our DFT code, with a search for lower electronic states (94 atoms): 114 s on one H200.", "ωB97M-V single points on 5 structures in our DFT code, with a search for lower electronic states (94 atoms): 293 s on one H200.", "r²SCAN+rVV10 force constants by finite differences in our DFT code, 6 runs (72 to 94 atoms): 253 to 976 s each on 16 vCPUs (AMD EPYC).", "r²SCAN+rVV10 force constants by finite differences in our DFT code, 2 runs (10 to 22 atoms): 93 to 260 s each on 8 vCPUs (AMD EPYC)."]}